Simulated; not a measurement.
{"formula": "GdZnSbO", "space_group": "P4/nmm", "property": "effective masses", "method": {"name": "r²SCAN without spin–orbit coupling or phonons, as the bare bands' conductivity masses, averaged over each edge's carriers at 300 K", "program": "The DFT code and BoltzTraP2 26.3.1", "known_error": "We have no test on magnets, whose masses depend strongly on the functional."}, "notes": ["A carrier's mass is the harmonic mean over directions.", "The distance to the next band is the least at one k-point, among the states within 0.1 eV of the edge.", "Spin–orbit coupling on its heavy atoms can change the masses markedly.", "The moments are held in their order, which a real crystal may have lost at 300 K. Another order, even of nearly the same energy, can halve or double a heavy mass.", "Coordinates of k are in the reciprocal axes of the conventional cell.", "The remaining notes are on the crystal's structure and ground state.", "With spin–orbit coupling a gap in r²SCAN is usually too narrow, so it needn't be nearer the real one than the gap without.", "r²SCAN can choose the wrong magnetic order, or give one to a crystal that really has none."], "caution": "Some of these results are doubtful; see the notes after them.", "values": {"electron_mass_mₑ": 0.4, "electron_masses_by_direction_mₑ": {"in the ab plane": 0.28, "along c": 2.3}, "electron_density_of_states_mass_mₑ": 0.59, "effective_density_of_conduction_states_at_300_K_per_cm3": 1.1e+19, "conduction_bottom_at": "Γ", "distance_to_the_next_conduction_band_of_its_spin_eV": 0.0, "hole_mass_mₑ": 0.33, "hole_masses_by_direction_mₑ": {"in the ab plane": 0.24, "along c": 1.7}, "hole_density_of_states_mass_mₑ": 2.4, "effective_density_of_valence_states_at_300_K_per_cm3": 9.1e+19, "valence_top_at": "near k = (0.21, 0, 0)", "distance_to_the_next_valence_band_of_its_spin_eV": 0.0}, "structure": {"origin_choice": 2, "cell": {"a": 4.099, "c": 9.463}, "sites": [["Gd", "2c", 0.25, 0.25, 0.3875], ["Zn", "2a", 0.75, 0.25, 0], ["Sb", "2c", 0.25, 0.25, 0.8141], ["O", "2b", 0.75, 0.25, 0.5]], "relaxed_in": "r²SCAN", "starting_structure": "a calculated one, made by putting other elements into a structure from the Materials Project or the Crystallography Open Database and relaxing it with the learned potential PET-OMat"}, "ground_state": {"method": "r²SCAN", "program": "dft", "energy_above_hull_meV_per_atom": 0, "magnetic_order": "antiferromagnetic"}, "notes_on_the_results": {"notes": ["HSE06 puts the conduction bottom at M, so the electrons' masses may differ from these.", "The remaining notes are on the crystal's structure and ground state.", "Without spin–orbit coupling, a narrow gap in r²SCAN of a compound of Sb, Te, Hg or Tl can be too wide as well as too narrow."]}, "run_times": {"this_property": ["r²SCAN single point with band energies (8 atoms, 256 k-points, bands at 40 k-points, spin-polarised): 32 s on 4 vCPUs (Intel Xeon).", "r²SCAN single point with band energies, 5 runs (8 atoms, 256 k-points, spin-polarised): from 19 s (bands at 248 k-points) to 29 s (bands at 320 k-points) on 16 vCPUs (AMD EPYC), summing to 1.9 min.", "BoltzTraP2, band interpolation and Boltzmann transport (8 atoms, 12 bands, 656 irreducible k-points): 22 s on 4 vCPUs (AMD EPYC).", "Together these used 34 vCPU-minutes."]}}